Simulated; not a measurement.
{"guest": "C", "face": "Rh(111)", "about": "C in place of Rh, from the face inwards. That bears on whether it gathers at the face of a growing film of Rh, or is buried in it. The face was cut from the crystal with a = 3.81 Å. In r²SCAN+rVV10 a thinner clean slab has a lower magnetic state, which isn't used.", "method": "Plane-wave PAW DFT in VASP 6.6.1, with its usual datasets at 450 eV. rev-vdW-DF2 made the structures, from the proposals of the learned potential PET-MAD. RPBE, BEEF-vdW and r²SCAN+rVV10 are single points on those, with all lengths scaled to each one's own lattice. The face is an ideal one, in a small cell with no other defect, and energies are electronic unless they say otherwise. The slab is Rh54, 10.9 Å thick with its lowest 18 atoms held, in a cell of 0.56 nm² by 24.5 Å. Its k-mesh is 3×3 for structures and 4×4 shifted for energies, which are extrapolated from a Gaussian smearing of 0.2 eV, and have a dipole correction. The slab's runs have no spin, and each state was tested for a magnet from one start in rev-vdW-DF2. Against rev-vdW-DF2's, lengths are +1.2% in RPBE, +1.2% in BEEF-vdW, -0.3% in r²SCAN+rVV10. The guest is counted from CH4 less 2 H2, in the gas, and the atom that it replaces from solid Rh.", "search": "One Rh atom was replaced in each of 3 of its planes. At each site, PET-MAD relaxed 32 starts up to 1.5 Å off the site, and DFT the lowest one or two that stayed within 2.4 Å of it and left the other atoms on theirs. Any structure in which whole planes of the film had slid was set aside, even if lower, since these values are for the unfaulted film. The guest may be lower between the atoms, on top of the face, or where a neighbour has filled the site, none of which is sought here, and nor is any barrier.", "known_errors": ["Our check against measurements, mostly quoted ones, had only lone atoms in pure metals, with no halogen and only two on a lattice site. It added the interstitials' zero-point energies. For the deepest H's energy against the enthalpy of solution in the bulk, in 14 cases (H), rev-vdW-DF2 was off by a mean 0.11 eV (24% of their mean size), and by 21% in the changes between them, which met our mark. The first figure is 42% in RPBE, 52% in BEEF-vdW and 23% in r²SCAN+rVV10. For the face's state against the deepest, beside the enthalpy of segregation, in 15 cases (C, S, Si and H), rev-vdW-DF2 was off by a mean 0.29 eV (23% of their mean size), and by 56% in the changes between them, which missed our mark. The first figure is 25% in RPBE, 25% in BEEF-vdW and 30% in r²SCAN+rVV10. Those on a lattice site were off by 0.70 eV (50%) and 0.75 eV (79%), against measurements that we had marked beforehand as weak.", "In random samples, the differences between a case's states and tops moved by a mean 0.01 eV (1% of their mean size) and at most 0.10 eV, in 174 cases, with two more k-points each way in rev-vdW-DF2. Lone atoms' formation energies then moved by a mean 0.01 eV (1% of their mean size) and at most 0.14 eV, in 171 cases. The Bader charges' grid wasn't tested.", "Our DFT code, a second code with its own datasets, differed on the energies between states and tops by a mean 0.02 eV (1% of their mean size) and at most 0.14 eV, in 122 cases, and in r²SCAN+rVV10 by a mean 0.02 eV (1% of their mean size) and at most 0.15 eV, in 122 cases. It didn't repeat the formation energies.", "On lattice sites, a larger slab moved those differences in rev-vdW-DF2 by a mean 0.11 eV (13% of their mean size) and at most 0.53 eV, in 18 cases, and the formation energies by a mean 0.09 eV (5% of their mean size) and at most 0.59 eV, in 20 cases.", "Between the atoms, a larger slab moved those differences in rev-vdW-DF2 by a mean 0.08 eV (4% of their mean size) and at most 0.37 eV, in 9 cases, and the formation energies by a mean 0.05 eV (4% of their mean size) and at most 0.20 eV, in 9 cases.", "With three times the starts, on the same potential, 1 of 119 states and 1 of 15 tops were new or over 0.05 eV lower."], "sites": [{"site_under_the_outermost_atoms_Å": 0.0, "the_guest_lies": "beside or over the vacancy, rather than in it", "formation_energy_eV": {"rev-vdW-DF2": 2.71, "RPBE": 2.91, "BEEF-vdW": 2.7, "r²SCAN+rVV10": 2.93, "range": "0.23 eV, 8% of their mean size", "signs": "agree"}, "energy_over_that_at_4.3_Å_eV": {"rev-vdW-DF2": -0.96, "RPBE": -0.82, "BEEF-vdW": -0.93, "r²SCAN+rVV10": -0.94, "range": "0.14 eV, 15% of their mean size", "signs": "agree"}, "in_rev-vdW-DF2": {"move_off_the_site_Å": 1.79, "height_over_the_clean_face's_outermost_atoms_Å": -0.9, "nearest_neighbours_Å": {"Rh": [1.95, 1.95, 2.02, 2.02, 2.05]}, "bader_charge_e": -0.45, "largest_move_of_a_film_atom_Å": 0.16, "it_and_its_neighbours_Å": "C 0.00 0.00 -0.90; Rh -1.44 0.85 0.12; Rh 1.44 0.85 0.12; Rh -1.36 -0.82 -2.14; Rh 1.36 -0.82 -2.14; Rh 0.00 1.60 -2.18"}}, {"site_under_the_outermost_atoms_Å": 2.2, "the_guest_lies": "beside or over the vacancy, rather than in it", "formation_energy_eV": {"rev-vdW-DF2": 3.01, "RPBE": 3.09, "BEEF-vdW": 2.99, "r²SCAN+rVV10": 3.12, "range": "0.13 eV, 4% of their mean size", "signs": "agree"}, "energy_over_that_at_4.3_Å_eV": {"rev-vdW-DF2": -0.66, "RPBE": -0.64, "BEEF-vdW": -0.63, "r²SCAN+rVV10": -0.75, "range": "0.12 eV, 18% of their mean size", "signs": "agree"}, "in_rev-vdW-DF2": {"move_off_the_site_Å": 1.93, "height_over_the_clean_face's_outermost_atoms_Å": -0.99, "nearest_neighbours_Å": {"Rh": [1.95, 1.95, 1.98, 2.0, 2.0]}, "bader_charge_e": -0.41, "largest_move_of_a_film_atom_Å": 0.14, "it_and_its_neighbours_Å": "C 0.00 0.00 -0.99; Rh 0.03 -1.64 0.07; Rh 1.44 0.79 0.07; Rh -1.42 0.82 0.12; Rh -1.38 -0.80 -2.20; Rh 0.00 1.59 -2.20"}}, {"site_under_the_outermost_atoms_Å": 4.3, "the_guest_lies": "beside or over the vacancy, rather than in it", "formation_energy_eV": {"rev-vdW-DF2": 3.67, "RPBE": 3.73, "BEEF-vdW": 3.62, "r²SCAN+rVV10": 3.87, "range": "0.25 eV, 7% of their mean size", "signs": "agree"}, "in_rev-vdW-DF2": {"move_off_the_site_Å": 1.81, "height_over_the_clean_face's_outermost_atoms_Å": -5.36, "nearest_neighbours_Å": {"Rh": [1.97, 1.97, 1.98, 1.98, 2.04]}, "bader_charge_e": -0.44, "largest_move_of_a_film_atom_Å": 0.09, "it_and_its_neighbours_Å": "C 0.00 0.00 -5.36; Rh 1.40 0.86 -4.27; Rh -1.40 0.86 -4.27; Rh -1.39 -0.78 -6.54; Rh 1.39 -0.78 -6.54; Rh 0.00 1.65 -6.56"}}], "doubts": ["Some of these results are doubtful; see the notes after them."], "notes_on_the_results": {"doubts": ["The state at 0.0 Å isn't the lowest that was found. A structure with the guest over 2.4 Å from the site lies 0.08 eV lower, in rev-vdW-DF2 on the structures' mesh, and such structures weren't sought for themselves."]}, "run_times": ["rev-vdW-DF2 single points on a crystal at several volumes in VASP (1 atoms): 361 s on 16 vCPUs (AMD EPYC).", "RPBE single points on a crystal at several volumes in VASP (1 atoms): 28 s on 16 vCPUs (Intel Xeon).", "BEEF-vdW single points on a crystal at several volumes in VASP (1 atoms): 242 s on 16 vCPUs (Intel Xeon).", "r²SCAN+rVV10 single points on a crystal at several volumes in VASP (1 atoms): 82 s on 16 vCPUs (AMD EPYC).", "a search with the learned potential PET-MAD, 4 runs (54 atoms): 54 to 70 s each on 16 vCPUs (AMD EPYC).", "rev-vdW-DF2 relaxation of a slab in VASP, with the learned potential PET-MAD choosing the steps, 9 runs (54 atoms): 745 to 1,322 s each on 16 vCPUs (AMD EPYC, Intel Xeon).", "rev-vdW-DF2 single point on a slab in VASP, with Bader's charges by critic2, 5 runs (54 atoms): 777 to 1,159 s each on 16 vCPUs (AMD EPYC).", "RPBE, BEEF-vdW and r²SCAN+rVV10 single points on a slab in VASP, 4 runs (54 atoms): 2,144 to 4,479 s each on 16 vCPUs (AMD EPYC, Intel Xeon).", "rev-vdW-DF2 test for spin in VASP, 4 runs (54 atoms): 2,323 to 7,492 s each on 16 vCPUs (AMD EPYC).", "rev-vdW-DF2 relaxation of a molecule, and its single points in four functionals, in VASP, 2 runs (2 to 5 atoms): 132 to 153 s each on 16 vCPUs (AMD EPYC)."]}